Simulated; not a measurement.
{"formula": "NbPt6Zn", "space_group": "P4/mmm", "property": "Bader charges", "method": {"name": "r²SCAN, with Bader's analysis of the density", "program": "our DFT code", "known_error": "In our tests on over 100 crystals, our DFT code's and VASP's mean charges of an element differed by 0.01 e in the median, and by about 0.3 e at most, in perchlorates, where our DFT code's match a calculation with all the electrons."}, "notes": ["Sites are numbered by element in the order of the structure's list, and are given only where an element's atoms differ by 0.05 e or more.", "A Bader charge is not an oxidation state: in a salt it's usually smaller, and in an alloy it also counts how the atoms share the space.", "Our own script averages the atoms' charges, and gives any maximum of the density on a bond between two like atoms of a non-metal or metalloid to those atoms.", "Electrons between the atoms, as in an electride, count as an atom's unless the density has a maximum there.", "The values leave out spin–orbit coupling."], "values": {"mean_charges_e": {"Nb": 1.76, "Pt": -0.42, "Zn": 0.76}, "charges_of_unlike_sites_e": {"Pt1": -0.51, "Pt2": -0.32, "Pt3": -0.42}, "mean_basin_volumes_Å3": {"Nb": 11.3, "Pt": 16.7, "Zn": 10.2}}, "structure": {"cell": {"a": 3.95, "c": 7.796}, "sites": [["Nb", "1a", 0, 0, 0], ["Pt", "1c", 0.5, 0.5, 0], ["Pt", "1d", 0.5, 0.5, 0.5], ["Pt", "4i", 0, 0.5, 0.2482], ["Zn", "1b", 0, 0, 0.5]], "relaxed_in": "r²SCAN", "starting_structure": "a calculated one from the Alexandria database"}, "ground_state": {"method": "r²SCAN", "program": "our DFT code", "energy_above_hull_meV_per_atom": 0, "magnetic_order": "none"}, "run_times": {"this_property": ["Our DFT code, r²SCAN single point with Bader charges (8 atoms, 810 k-points): 26 s on 4 vCPUs (AMD EPYC)."]}}